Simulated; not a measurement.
{"property": "formation energy and charge levels of a defect in a 2D semiconductor or insulator", "host": "monolayer WSSe (Janus 2H)", "formula": "WSSe", "defect": "an adatom of Se on the S face", "symbol": "Se_ad", "series": ["Adatoms on the S face, in monolayer WSSe, with what is put in changing", "Monolayers with Se as an adatom, with the host changing"], "method": "Plane-wave PAW DFT in our DFT code, on a free-standing monolayer that repeats only in its plane, with no symmetry and no vibrations. r²SCAN+rVV10 made 77 rough relaxations in a cell of 48 sites at one k-point, from different sites, remade bonds, random moves and net spins, and from the lowest neutral shapes among 120 relaxations in the learned potential PET-MAD and in another. r²SCAN+rVV10 relaxed the lowest few at each charge in the main cell of 108 sites at Γ, and HSE06, which has no dispersion here, relaxed the lowest few of those, and each charge's shape at the next. r²SCAN+rVV10 also tried HSE06's lowest. rev-vdW-DF2 relaxed only r²SCAN+rVV10's lowest, or failing that HSE06's. Each of these three functionals has its own lattice, which is held. Forces were brought under 0.025 eV/Å. The charges from −2 to +2 were tried. The screened hybrid is a single point on HSE06's structure. It is r²SCAN with a share of exact exchange that follows the sheet's calculated screening, from 7% at short range to 100% at long range. Spin–orbit coupling is only in the values that name it, which are single points with any moment along the normal. Each listed charge's lowest state in the main cell was tested by our DFT code's search for lower electronic states. A charged cell is corrected to a lone defect by our own form of the dielectric-slab correction (after Komsa and others, Phys. Rev. X 4, 031044), with r²SCAN+rVV10's static polarisabilities and the far atoms' potentials.", "lab_check_and_known_error": "This kind missed its lab check for levels, sites and ionisation energies, and passed it for the type of doping. The levels were measured by tunnelling in Mo and W dichalcogenides on substrates, while these sheets are free, and are themselves uncertain by 0.1 to 0.35 eV. With spin–orbit shifts added, HSE06's one-electron levels missed 21 measured depths by 0.30 eV on average (14% of the gap, against a mark of 10%), mostly by being shallower, and ordered 87% of clearly different pairs rightly. Its charge transition levels missed 12 by 0.29 eV (15%), the screened hybrid's by 0.27 (14%), and both ordered only 55% rightly. HSE06 had the measured type of doping in 24 of 26 cases, and the site, shape or spin in 10 of 14, some of them measured on thicker crystals, and two hosts' ionisation energies missed by 3% on average. Before doubtful measurements were set aside those were 25 of 29, 10 of 15 and, for three hosts, 6%. No formation energy was checked against a measurement. In r²SCAN+rVV10, and mostly in Mo and W dichalcogenides, a cell about twice as large moved formation energies and levels by 0.02 eV on average (under 1% of the mean energy or gap), though a shallow carrier's can move by 0.2. In that functional VASP repeated 49 formation energies to 0.02 eV on average (0.7% of their mean size), and 99 levels to under 0.01 eV (0.3% of the gap). In 59 cases from across this kind, a search with three times the starts found an HSE06 state that was over 0.1 eV lower (4% of a typical gap) at 10 of 195 charges, by up to 0.85 eV, though at none in a Mo or W dichalcogenide.", "definitions": "A defect counts as named while its guests stay near their sites and no other atom leaves its own by most of a bond. Other defects of the same atoms, such as swaps, weren't searched in full. Charge transition levels are thermodynamic, between the lowest shapes and spins found at each charge, and include the weakly screened energy of charging a sheet in vacuum. Of the band gaps, only the screened hybrid's and G₀W₀'s have that energy too, so a level just beyond another method's edge (a negative depth) can be inside a free sheet's gap. The screened hybrid's depths can be a few tenths of an eV too large, as its gap is mostly wider than G₀W₀'s and lacks spin–orbit coupling. A substrate or a dielectric would narrow the gap, and make donors and acceptors shallower. A carrier spreads over the cell if its mean weight on the outer half of the atoms is over 60% of that on all. A charge that is only such a carrier isn't counted, and a method that doesn't hold a charge has no value for its levels. A defect that is positive at mid-gap acts as a donor, and one that is negative as an acceptor, while a neutral one may still be a deep trap. There two charges are given where a level lies within 0.1 eV, and a neutral defect's spread carrier counts as given up. The screening length is 2π times the in-plane polarisability. One-electron levels are Kohn–Sham eigenvalues above that method's valence band, aligned by the far atoms with no charge correction. They're among the ten bands on either side of the last filled one, less those that spread over the cell. Without spin or spin–orbit coupling each holds two electrons. HSE06's solid reservoirs have r²SCAN+rVV10's cells, which are scaled to its own minimum unless they hold layers, chains or molecules. In a limit that is rich in one of the host's elements, the monolayer sets the other's, and no further compound is considered. A method in which the monolayer is unstable against its elements has no such limits. Heights count from the bent sheet, and nearest atoms are in Å from the defect's middle, with z along the normal. Moments are Hirshfeld's. A small v is a vacancy.", "notes": ["At the charge +2, HSE06 didn't hold a further hole at the defect.", "In r²SCAN+rVV10 the level to the charge -2 lies well inside the conduction band, and isn't listed.", "In the screened hybrid the charge +1 is stable over less than 0.15 eV, which is within the method's error.", "In the screened hybrid the charge -1 is stable over less than 0.15 eV, which is within the method's error."], "host_values": {"vacuum": "Energies count from the mean of the two faces' vacuum levels. In HSE06 that of the S face, at positive z, lies 0.74 eV above the Se face's.", "lattice_constants_Å": {"HSE06": [3.222], "r²SCAN+rVV10": [3.234], "rev-vdW-DF2": [3.238]}, "bonds_in_HSE06_Å": {"W–S": [2.41], "W–Se": [2.52]}, "band_gap_eV": {"HSE06": 2.24, "screened hybrid": 2.76, "r²SCAN+rVV10": 1.85, "rev-vdW-DF2": 1.74, "r²SCAN+rVV10 with spin–orbit coupling": 1.58, "G₀W₀ from r²SCAN, on HSE06's structure": 2.54}, "valence_band_from_the_vacuum_eV": {"HSE06": -5.82, "screened hybrid": -6.12, "r²SCAN+rVV10": -5.67, "rev-vdW-DF2": -5.64, "r²SCAN+rVV10 with spin–orbit coupling": -5.43}, "static_screening_length_in_r²SCAN+rVV10_Å": 41.2, "formation_energy_eV_per_formula_unit": {"HSE06": -2.31, "r²SCAN+rVV10": -2.05, "rev-vdW-DF2": -1.95}}, "formation_energy_when_neutral_eV": {"from solid Se (P3_121)": {"HSE06": 1.37, "r²SCAN+rVV10": 1.33, "rev-vdW-DF2": 1.32}}, "energy_released_as_the_free_neutral_atom_joins_the_sheet_eV": {"HSE06": 1.0, "r²SCAN+rVV10": 1.37, "rev-vdW-DF2": 1.49}, "charge_with_the_Fermi_level_at_mid_gap": {"HSE06": "0", "screened hybrid": "0", "r²SCAN+rVV10": "0", "rev-vdW-DF2": "0"}, "charges_stable_within_the_gap": {"HSE06": [0], "screened hybrid": [1, 0, -1]}, "charge_transition_levels": [{"transition": "(+1/0)", "from_the_vacuum_eV": {"HSE06": -6.05, "screened hybrid": -6.04, "r²SCAN+rVV10": -5.94, "rev-vdW-DF2": -5.92}, "above_the_valence_band_eV": {"HSE06": -0.24, "screened hybrid": 0.07, "r²SCAN+rVV10": -0.27, "rev-vdW-DF2": -0.28}, "below_the_conduction_band_eV": {"HSE06": 2.47, "screened hybrid": 2.69, "r²SCAN+rVV10": 2.12, "rev-vdW-DF2": 2.03}}, {"transition": "(0/-1)", "from_the_vacuum_eV": {"HSE06": -3.28, "screened hybrid": -3.37, "r²SCAN+rVV10": -3.45, "rev-vdW-DF2": -3.62, "r²SCAN+rVV10 with spin–orbit coupling": -3.47}, "above_the_valence_band_eV": {"HSE06": 2.54, "screened hybrid": 2.75, "r²SCAN+rVV10": 2.22, "rev-vdW-DF2": 2.02, "r²SCAN+rVV10 with spin–orbit coupling": 1.96}, "below_the_conduction_band_eV": {"HSE06": -0.3, "screened hybrid": 0.02, "r²SCAN+rVV10": -0.37, "rev-vdW-DF2": -0.28, "r²SCAN+rVV10 with spin–orbit coupling": -0.38}}], "agreement_of_the_methods": "HSE06, r²SCAN+rVV10 and rev-vdW-DF2 agree on the sign of the formation energy from the elements, and span 0.05 eV, or 4% of the largest. HSE06, screened hybrid, r²SCAN+rVV10 and rev-vdW-DF2 agree on its charge at mid-gap. From the vacuum, the 4 functionals' (+1/0) levels span 0.13 eV, or 6% of HSE06's gap. From the vacuum, the 4 functionals' (0/-1) levels span 0.34 eV, or 15% of HSE06's gap.", "states": [{"charge": 1, "method": "HSE06", "net_spin_μB": 1, "structure": "One Se lies 2.07 Å beyond the sheet's outer plane of atoms, in line with a site of S along the normal, with 1 S at 2.13 Å.", "largest_moments_μB": ["Se 0.51", "W 0.08", "W 0.07"], "Bader_charges_e": ["Se +0.17"], "one_electron_levels_in_the_gap_eV": {"HSE06": ["2.14: up, empty, 41% on W, 36% on Se, 23% on S", "0.20: down, empty, 54% on Se, 34% on W, 12% on S", "2.19: down, empty, 47% on W, 32% on Se, 21% on S"]}, "charge_correction_eV": 0.79, "nearest_atoms": ["Se 0.00 0.00 3.69", "S -0.02 -0.01 1.56", "S 3.19 -0.02 1.62", "S 1.57 2.79 1.62", "S 1.56 -2.82 1.63", "S -1.67 2.78 1.62", "S -1.68 -2.83 1.63", "S -3.30 -0.02 1.63"]}, {"charge": 0, "method": "HSE06", "net_spin_μB": 0, "structure": "One Se lies 2.07 Å beyond the sheet's outer plane of atoms, in line with a site of S along the normal, with 1 S at 2.11 Å.", "Bader_charges_e": ["Se -0.09"], "one_electron_levels_in_the_gap_eV": {"HSE06": ["0.11 (×2): filled, 53% on Se, 35% on W, 12% on S"], "r²SCAN+rVV10 with spin–orbit coupling": ["0.08 (×2): filled"]}, "nearest_atoms": ["Se 0.00 0.00 3.67", "S 0.00 0.00 1.57", "S 3.22 0.00 1.61", "S 1.61 -2.79 1.61", "S 1.61 2.79 1.61", "S -1.61 -2.79 1.61", "S -1.62 2.79 1.61", "S -3.23 0.00 1.61"]}, {"charge": -1, "method": "HSE06", "net_spin_μB": 1, "structure": "One Se lies 2.19 Å beyond the sheet's outer plane of atoms, in line with a site of S along the normal, with 1 S at 2.15 Å.", "largest_moments_μB": ["Se 0.14", "W 0.08", "W 0.07", "W 0.07", "Se 0.07", "S 0.06"], "Bader_charges_e": ["Se -0.24"], "one_electron_levels_in_the_gap_eV": {"HSE06": ["0.30 (×2): up, filled, 70% on Se, 19% on W, 11% on S", "1.90: up, filled, 45% on W, 34% on Se, 21% on S", "0.35 (×2): down, filled, 70% on Se, 18% on W, 11% on S"], "r²SCAN+rVV10 with spin–orbit coupling": ["0.01: filled", "0.05: filled", "0.22: filled", "0.26: filled", "1.45: filled"]}, "charge_correction_eV": 0.87, "nearest_atoms": ["Se 0.00 0.00 3.80", "S 0.00 0.00 1.65", "S 1.59 -2.78 1.60", "S 3.20 0.01 1.60", "S 1.61 2.78 1.60", "S -1.60 -2.78 1.60", "S -1.62 2.78 1.60", "S -3.21 0.01 1.60"]}], "lowest_neutral_shapes_of_the_search": [{"method": "r²SCAN+rVV10, roughly, in the small cell", "above_the_lowest_eV": 0.0, "net_spin_μB": 0, "structure": "One Se lies 2.07 Å beyond the sheet's outer plane of atoms, in line with a site of S along the normal, with 1 S at 2.10 Å."}, {"method": "r²SCAN+rVV10, roughly, in the small cell", "above_the_lowest_eV": 1.92, "net_spin_μB": 0, "structure": "One Se lies 1.16 Å beyond the sheet's outer plane of atoms, with 1 S at 2.13 Å and 1 W at 2.69 Å. Of the host's atoms, these have drawn apart: S–W from 2.41 to 3.38 Å."}, {"method": "r²SCAN+rVV10, roughly, in the small cell", "above_the_lowest_eV": 2.05, "net_spin_μB": 0, "structure": "One S lies 1.07 Å outwards and 1.22 Å sideways from a site of S, with 1 Se at 2.12 Å and 1 W at 2.55 Å. From it, that site's other neighbours are 2 W at 3.78 Å. One Se lies 0.54 Å outwards and 0.83 Å sideways from a site of S, with 1 S at 2.12 Å and 2 W at 2.61 Å."}], "run_times": ["r²SCAN+rVV10 single point in our DFT code (48 atoms): 16 s on 4 vCPUs (AMD EPYC).", "r²SCAN+rVV10 rough relaxations of the search, up to eight in turn, in our DFT code, 13 runs (49 atoms): 110 to 2,686 s each on 4 vCPUs (AMD EPYC, Intel Xeon).", "relaxations with a learned potential, and not DFT (49 atoms): 8 s on one shared H100.", "relaxations with the learned potential PET-MAD, and not DFT (49 atoms): 91 s on 16 vCPUs (AMD EPYC).", "r²SCAN+rVV10 single point in our DFT code, 5 runs (108 to 109 atoms): 33 to 122 s each on 16 vCPUs (AMD EPYC).", "r²SCAN+rVV10 relaxation in our DFT code, 6 runs (109 atoms): 63 to 366 s each on 16 vCPUs (AMD EPYC, AMD EPYC 9755, Intel Xeon).", "HSE06 single point in our DFT code (108 atoms): 14 s on one H200.", "HSE06 relaxation in our DFT code, 4 runs (109 atoms): 11 to 31 s each on one H200.", "HSE06 relaxation in our DFT code (109 atoms): 168 s on 16 vCPUs (AMD EPYC).", "HSE06 search for a lower electronic state in our DFT code, 3 runs (109 atoms): 33 to 63 s each on one H200.", "r²SCAN+rVV10 search for a lower electronic state in our DFT code, 3 runs (109 atoms): 230 to 426 s each on 16 vCPUs (AMD EPYC, Intel Xeon).", "screened hybrid single point in our DFT code (108 atoms): 34 s on one H200.", "screened hybrid single point with a search for a lower electronic state in our DFT code, 3 runs (109 atoms): 40 to 117 s each on one H200.", "rev-vdW-DF2 single point in our DFT code (108 atoms): 26 s on 16 vCPUs (AMD EPYC).", "rev-vdW-DF2 relaxation with a search for a lower electronic state in our DFT code, 3 runs (109 atoms): 62 to 171 s each on 16 vCPUs (AMD EPYC, Intel Xeon).", "r²SCAN+rVV10 spin–orbit single point in our DFT code (108 atoms): 15 s on one H200.", "r²SCAN+rVV10 spin–orbit single point with a search for a lower electronic state in our DFT code, 3 runs (109 atoms): 16 to 33 s each on one H200."]}